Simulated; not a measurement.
{"formula": "K2RuO3(OH)2", "space_group": "P2_12_12_1", "property": "a calculation that gave no result", "of": {"calculation": "magnetocrystalline anisotropy", "settings": {"functional": "r2SCAN", "self-consistent": true}}, "method": {"name": "magnetocrystalline anisotropy, for the crystal as relaxed in r²SCAN", "program": "dft"}, "notes": ["The remaining notes are on the crystal's structure and ground state.", "r²SCAN can choose the wrong magnetic order, or give one to a crystal that really has none."], "caution": "The crystal's structure or ground state is in some doubt; see the notes after the results.", "structure": {"cell": {"a": 6.733, "b": 7.957, "c": 10.454}, "sites": [["K", "4a", 0.0386, 0.2395, 0.1895], ["K", "4a", 0.1328, 0.896, 0.9576], ["Ru", "4a", 0.0933, 0.4372, 0.8803], ["O", "4a", 0.0212, 0.5399, 0.0509], ["O", "4a", 0.1351, 0.238, 0.9442], ["O", "4a", 0.1453, 0.9896, 0.6778], ["O", "4a", 0.1728, 0.3431, 0.7057], ["O", "4a", 0.2024, 0.4253, 0.3705], ["H", "4a", 0.1434, 0.5736, 0.0949], ["H", "4a", 0.1514, 0.222, 0.7079]], "relaxed_in": "r²SCAN", "starting_structure": "a measured one from the Crystallography Open Database"}, "ground_state": {"method": "r²SCAN", "program": "dft", "energy_above_hull_meV_per_atom": 0, "magnetic_order": "antiferromagnetic"}, "notes_on_the_results": {"notes": ["The anisotropy is not settled, since in a self-consistent run the spins cant by 48°, so that the order is no longer collinear. The finest k-mesh has 24 points, with a smearing of 0.05 eV.", "The remaining notes are on the crystal's structure and ground state.", "Without a U, the gap in r²SCAN of a compound with moments on an open d shell can be several times too narrow.", "The ground state leaves out spin–orbit coupling, which is strong on Ru, and can change or remove the moments, and with them the order and any gap."]}, "run_times": {"this_calculation": ["r²SCAN single point with force-theorem magnetic anisotropy, stopped by an error (40 atoms, 24 k-points, spin-polarised): 2.6 min on 16 vCPUs (AMD EPYC).", "r²SCAN single point (40 atoms, 24 k-points, spin-polarised): 47 s on 16 vCPUs (AMD EPYC).", "pymatgen, Ewald sums of magnetic dipoles: 1 s on 4 vCPUs (AMD EPYC).", "r²SCAN+SOC single point, 6 runs (40 atoms, 24 k-points): 1.9 to 53 min each on 16 vCPUs, summing to 2.1 h.", "Together these used 35 vCPU-hours."]}}